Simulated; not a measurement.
{"formula": "LaRh", "space_group": "Cmcm", "property": "relaxed structure and ground state", "method": {"name": "r²SCAN", "program": "ABINIT 10.8.3", "in_general": "The crystal is relaxed with density functional theory in ABINIT, a plane-wave PAW code, using r²SCAN, a meta-GGA functional, with spin. DFT starts from a learned potential's guess (PET-MAD or PET-OMat) where that lies near the starting structure, and from the starting structure too where the guess goes far. A few collinear magnetic orders are tried wherever a moment survives, and the relaxation keeps the starting symmetry unless such an order lowers it. All this is at 0 K, for perfectly ordered crystals, without zero-point energy, spin–orbit coupling, a Hubbard U or long-range dispersion forces. ABINIT's PAW files are the JTH set, which was made with PBE."}, "values": {"volume_Å3_per_atom": 23.71, "density_g_per_cm3": 8.47, "formation_energy_eV_per_atom": -0.759, "band_gap_eV": 0.0, "magnetic_order": "none"}, "structure": {"cell": {"a": 3.978, "b": 11.49, "c": 4.151}, "sites": [["La", "4c", 0, 0.1385, 0.25], ["Rh", "4c", 0, 0.412, 0.25]], "relaxed_in": "r²SCAN", "starting_structure": "a calculated one from the Materials Project", "before_relaxation": {"space_group": "Cmcm", "cell": {"a": 3.965, "b": 11.485, "c": 4.148}, "sites": [["La", "4c", 0, 0.1386, 0.25], ["Rh", "4c", 0, 0.4116, 0.25]]}}, "notes_on_the_results": {"notes": ["Relaxed LaRh: space group Cmcm, 4 atoms in the primitive cell, 23.71 Å³ per atom, 8.47 g/cm³", "Neighbours: La has 7 Rh (4 at 2.93, 1 at 3.14 and 2 at 3.28 Å) and 8 La (2 at 3.80, 4 at 3.85 and 2 at 3.98 Å). Rh has 2 Rh at 2.90 Å and 7 La (4 at 2.93, 1 at 3.14 and 2 at 3.28 Å).", "Formation energy: −0.759 eV per atom, from double hcp La (space group P6_3/mmc) and fcc Rh (space group Fm-3m).", "Magnetism: no moments. No lower state came from starting with parallel spins.", "Band gap (r²SCAN): none, so it is a metal. The density of states at the Fermi level, averaged over about 0.1 eV, is 0.33 per eV per atom."]}, "run_times": {"this_calculation": ["ABINIT, r²SCAN single point, 3 runs (4 atoms, light settings): from 1.9 min (240 k-points) to 2.7 min (240 k-points, spin-polarised) on 16 vCPUs (AMD EPYC), summing to 6.5 min.", "The learned potential PET-OMat, finite-difference Hessian to precondition DFT's relaxation, 2 runs (4 atoms): 9 s each on 4 vCPUs (Intel Xeon).", "ABINIT, r²SCAN relaxation, 2 runs (4 atoms, 4 steps): 5.4 min (200 k-points) and 19 min (1,200 k-points) on 16 vCPUs (AMD EPYC).", "ABINIT, r²SCAN single point with band energies (4 atoms, 480 k-points, bands at 238 k-points): 6.0 min on 16 vCPUs (AMD EPYC).", "Together these used 9.9 vCPU-hours."]}}